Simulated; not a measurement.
{"fragment": "PF", "formula": "PF", "face": "Mo₅Si₃(110)", "about": "Part of a network of reactions for the thermal atomic layer deposition of Mo5Si3 on itself. The slab was cut from the crystal at rev-vdW-DF2's lattice (a = 9.661, c = 4.905 Å), and is 6.8 Å thick, with its lowest 39% of atoms held and Si outermost. In rev-vdW-DF2 it had the lowest surface energy of 18 endings of 3 low-index faces that aren't polar, each in its smallest cell, at chemical potentials midway between those of the film's equilibria with its two neighbouring solids. In rev-vdW-DF2's tests of this slab with Cl, CO and an adatom, a finer k-mesh than the energies' moved an energy of adsorption by up to 0.01 eV (0.7%), a wider cell (where the site was the same) by 0.010 eV (0.5%), and more held layers by 0.11 eV (5.8%), where the percentages are of those energies' mean size.", "method": "Plane-wave PAW DFT. rev-vdW-DF2 made the structures and vibrations, from starts that learned potentials proposed, and r²SCAN+rVV10, optB88-vdW and RPBE are single points on those structures. optB88-vdW is close kin to rev-vdW-DF2, so their agreement shows little, and RPBE has no dispersion, so it binds large fragments too weakly. A star marks what is adsorbed. Each fragment is alone in its cell on a clean face, where a film that grows is crowded and rough. Energies are electronic, with no zero-point energy unless they say so. The slab is Mo30Si24, with its lowest 21 atoms held, in a cell of 1.01 nm² by 22.5 Å, with a dipole correction. Its k-mesh is 2×2 shifted for structures and 3×3 for energies, which are extrapolated from a Gaussian smearing of 0.2 eV. Each energy had a search for lower electronic states. rev-vdW-DF2's also tested for a magnet, and the other methods have spin only where it found one. Free molecules and solids were relaxed in rev-vdW-DF2 too, in cells and meshes of their own, and each method has one cutoff for them and the slab. Atoms count as bonded within 1.22 times the sum of their covalent radii plus 0.1 Å, and hollows of different stacking aren't told apart. Wavenumbers are with the slab held still, so by the reduced mass the stretch of a bond to one of its atoms is too low, by up to about half where that atom is much the lighter.", "search": "The learned potential PET-MAD relaxed 40 starts, which were made by docking it at random sites. It then tried 16 changes to the lowest. Another learned potential relaxed 48 more starts. DFT relaxed 4 of the proposed structures.", "known_errors": ["Against 9 binding energies of H, O and small molecules on Ru, Rh and Ir, derived from measurements, the mean absolute error was 0.33 eV (29% of the mean size) in rev-vdW-DF2, 0.49 (43%) in r²SCAN+rVV10, 0.33 (29%) in optB88-vdW and 0.29 (25%) in RPBE. In rev-vdW-DF2, all of them were too strong. RPBE's error is mostly that of NH₃ and two alkanes, which it binds too weakly or not at all. In rev-vdW-DF2, 7 differences between them of over 0.2 eV (0.61 on average) were 25% off, and 100% had the right sign. So rev-vdW-DF2 missed our pass mark (0.2 eV and 25%, with differences under 50% off and 85% right in sign). Trends between faces are barely tested. No measured case had a halogen, a precursor or a large ligand, or was on Mo or a compound.", "A random 75 early fragments were searched again, about three times as hard and from another seed. In rev-vdW-DF2 that found a state over 0.1 eV lower (3% of a mean formation energy) in 6 of them, by at most 0.8 eV. The larger ones among them had had about 50 to 65 starts on PET-MAD, where later ones have 112."], "first_starts_that_became_something_else_on_PET-MAD": {"F* + P*": 12}, "formation_energy_eV": {"reaction": "HF(g) + PH3(g) → PF* + 2 H2(g)", "rev-vdW-DF2": -1.4, "r²SCAN+rVV10": -1.34, "optB88-vdW": -1.45, "RPBE": -0.8, "range": "0.65 eV, 52% of their mean size (0.11 eV without RPBE)", "signs": "agree"}, "in_rev-vdW-DF2": {"bonded": "P to 2 Mo", "bonds_to_the_slab_Å": {"P2–Mo(s)": [2.41, 2.41]}, "own_bonds_Å": {"F1–P2": 1.66}, "bader_charge_e": -0.46, "bader_charges_e": {"F1": -0.8, "P2": 0.34}, "work_function_eV": {"clean": 4.92, "with_it": 5.26}, "d_band_centre_of_the_bonded_atoms_when_clean_eV": -0.32, "largest_move_of_a_slab_atom_Å": 0.16, "wavenumbers_cm-1": "58 108 157 267 283 659", "poses_and_their_eV_above_it_on_the_structures_mesh": [["P to 2 Mo and 1 Si", -0.04], ["P to 2 Mo", 0.0], ["P to 2 Mo and 1 Si", 0.1]], "structure_Å": "F1 0.00 0.00 1.94; P2 -1.06 0.98 1.12; Mo(s) -0.07 1.94 -0.86; Mo(s) -1.94 -0.07 -0.86"}, "run_times": ["a search for a fragment's poses with the learned potential PET-MAD (56 atoms): 143 s on 16 vCPUs (AMD EPYC).", "relaxations with a learned potential, and not DFT (56 atoms): 4 s on one shared H100.", "rev-vdW-DF2 relaxation of a slab, 5 runs (54 to 56 atoms): 20 to 117 s each on 16 vCPUs (AMD EPYC, Intel Xeon).", "rev-vdW-DF2 single point on a slab, with a search for lower electronic states, 4 runs (54 to 56 atoms): 14 to 220 s each on 16 vCPUs (AMD EPYC, Intel Xeon).", "r²SCAN+rVV10 single point on a slab, with a search for lower electronic states, 2 runs (54 to 56 atoms): 66 to 105 s each on 16 vCPUs (AMD EPYC, Intel Xeon).", "optB88-vdW single point on a slab, with a search for lower electronic states, 2 runs (54 to 56 atoms): 19 to 50 s each on 16 vCPUs (AMD EPYC, Intel Xeon).", "RPBE single point on a slab, with a search for lower electronic states, 2 runs (54 to 56 atoms): 16 to 26 s each on 16 vCPUs (AMD EPYC).", "rev-vdW-DF2 force constants of an adsorbate by finite differences in the DFT code (56 atoms): 143 s on 16 vCPUs (Intel Xeon)."]}